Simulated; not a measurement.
{"formula": "Mn3Fe", "space_group": "I4/mmm", "property": "relaxed structure and formation energy", "method": {"name": "r²SCAN", "program": "dft", "known_error": "On magnetic metals in our tests, it missed measured formation enthalpies by 0.08 eV per atom and volumes by 2% on average. Its competing phases and elements may have used one too. Put on one zero, their energies agreed within 0.13 meV per atom in nine of ten, but about one magnetic run in fifty ended in another state."}, "notes": ["A learned potential took the relaxation's first steps, and DFT finished it. No distortion of lower symmetry was looked for, except any that an order of spins or orbitals brings, so the crystal may be unstable against one.", "The hull is built from a list of measured and predicted phases of these elements, in the same method. Most of those were relaxed by a learned potential and then loosely by DFT, which in a few left the potential's cell as it was.", "In our tests the cohesive energies of 22 transition metals missed by 0.4 eV per atom on average, and a compound carries its elements' errors in proportion.", "The states at the Fermi level are averaged over about 0.1 eV.", "A label such as Mn1 counts that element's sites, in the structure's order.", "The formation energy is relative to antiferromagnetic δ-Mn (lower in r²SCAN than its usual form) and ferromagnetic bcc Fe.", "r²SCAN puts the magnetic metals Cr, Fe and Co too low in energy beside many of their compounds, so one that has been made can seem unstable, most of all where that element is among its competing phases. In our tests, the formation energies of CoSb, Co₂P, Zr₂Co, HfCo₂, FeGe, FeSi and Cr₃Si lay about 0.1 to 0.2 eV per atom above measured ones, but those of Pt's alloys with Cr or Fe (CrPt₃, FePt, FePt₃ and Fe₃Pt) lay about as far below.", "r²SCAN can give a metal moments that are too large, or that the real one lacks, and can choose the wrong order.", "r²SCAN's large moments on Mn made several metals' volumes over 5% too large in our tests."], "caution": "Some of these results are doubtful; see the notes after them.", "values": {"formation_energy_eV_per_atom": 0.057, "energy_above_hull_meV_per_atom": 57, "cohesive_energy_eV_per_atom": 3.53, "band_gap_eV": 0.0, "states_at_fermi_level_per_eV_per_atom": 0.5, "unenhanced_sommerfeld_coefficient_mJ_per_K2_per_mol_of_atoms": 1.18, "density_g_per_cm3": 6.86, "volume_Å3_per_atom": 13.35, "magnetic_order": "ferrimagnetic", "kind_of_order_is_decided_in_this_method": false, "net_moment_μB_per_formula_unit": 5.49, "dimensions_of_bonding": 3, "is_polar": false, "nearest_neighbours_Å": {"Mn–Fe": 2.61, "Mn–Mn": 2.63}, "neighbours": {"Mn1": "4 Fe at 2.61 Å and 8 Mn (4 at 2.65 and 4 at 2.72 Å) [cuboctahedron]", "Mn2": "8 Mn (4 at 2.63 and 4 at 2.72 Å) and 4 Fe at 2.67 Å [cuboctahedron]", "Mn3": "8 Mn (4 at 2.63 and 4 at 2.65 Å) and 4 Fe at 2.72 Å [cuboctahedron]", "Fe": "12 Mn (4 at 2.61, 4 at 2.67 and 4 at 2.72 Å) [cuboctahedron]"}, "shortest_distances_of_other_pairs_Å": {"Fe–Fe": 3.54}, "lowest_mixture_of_other_formulas": [{"formula": "Mn", "share_of_atoms": 0.75}, {"formula": "Fe", "share_of_atoms": 0.25}], "energy_above_that_mixture_meV_per_atom": 57}, "structure": {"cell": {"a": 3.84, "c": 14.484}, "sites": [["Mn", "4c", 0, 0.5, 0], ["Mn", "4d", 0, 0.5, 0.25], ["Mn", "4e", 0, 0, 0.1264], ["Fe", "4e", 0, 0, 0.378]], "relaxed_in": "r²SCAN", "before_relaxation": {"source": "a calculated one from the Alexandria database", "space_group": "I4/mmm", "cell": {"a": 3.567, "c": 14.071}, "sites": [["Mn", "4c", 0, 0.5, 0], ["Mn", "4d", 0, 0.5, 0.25], ["Mn", "4e", 0, 0, 0.1243], ["Fe", "4e", 0, 0, 0.3745]]}}, "notes_on_the_results": {"notes": ["Another structure of this formula, one built by analogy with a form of FeNi₃, in space group P4/mmm, lies 8 meV per atom below the crystal. That structure has a formation energy of 0.049 eV per atom and 13.1 Å³ per atom, and is listed with 4 atoms in its primitive cell. On its own mesh of k-points, that structure's gap is zero in r²SCAN.", "The magnetic order is undecided, since the lowest states are too close to rank with confidence."]}, "run_times": {"relaxation_and_ground_state": ["The learned potential PET-OMat, first guess at the structure, which DFT may not use (8 atoms): 7 s on 4 vCPUs (Intel Xeon).", "r²SCAN single point, 50 runs (8 atoms, spin-polarised): from 10 s (100 k-points) to 61 s (400 k-points, light settings) on 4 vCPUs (AMD EPYC), summing to 21 min.", "r²SCAN single point, 14 runs (spin-polarised): from 10 s (16 atoms, 200 k-points, light settings) to 27 s (8 atoms, 945 k-points) on 16 vCPUs (AMD EPYC), summing to 4.0 min.", "r²SCAN relaxation (8 atoms, 512 k-points, spin-polarised, 9 steps): 3.3 min on 16 vCPUs (AMD EPYC).", "r²SCAN relaxation, 6 runs (spin-polarised): from 13 s (8 atoms, 400 k-points, 4 steps) to 45 s (8 atoms, 400 k-points, 12 steps) on 16 vCPUs (AMD EPYC), summing to 2.6 min.", "r²SCAN single point, 4 runs (8 atoms, spin-polarised, light settings): from 50 s (400 k-points) to 4.3 min (512 k-points) on 4 vCPUs (AMD EPYC), summing to 7.5 min.", "r²SCAN single point with band energies (8 atoms, 800 k-points, bands at 184 k-points, spin-polarised): 15 s on 16 vCPUs (AMD EPYC).", "Together these used 4.6 vCPU-hours."]}}